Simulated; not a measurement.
{"formula": "RbAlAs2O7", "space_group": "P-1", "property": "refractive index and optical absorption", "method": {"name": "r²SCAN by independent particles, moved to HSE06's gap, without excitons, local fields, phonons or spin–orbit coupling", "program": "dft", "known_error": "In our tests on 54 crystals with direct gaps over 1.2 eV, it missed the refractive index measured below the gap by 3% on average, while Abbe numbers were about a quarter too high, and absorption near the edge was often only half the measured."}, "notes": ["The remaining notes are on the crystal's structure and ground state.", "The gap in r²SCAN is typically 20 to 30% too narrow, by our tests."], "values": {"refractive_index_at_long_wavelengths": 1.67, "electronic_permittivity": 2.8, "refractive_index_at_589_nm": 1.69, "refractive_index_at_589_nm_by_polarisation": {"at 47° from b": 1.68, "at 36° from a": 1.69, "at 49° from c": 1.71}, "birefringence_at_long_wavelengths": 0.032, "birefringence_at_589_nm": 0.034, "abbe_number": 56, "onset_of_direct_absorption_at_1_per_μm_eV": 5.98, "onset_above_band_gap_eV": 0.54, "onset_of_direct_absorption_at_10_per_μm_eV": 6.64, "direct_absorption_at_589_nm_per_μm": 0, "efficiency_of_an_ideal_solar_cell_0.5_μm_thick_by_direct_absorption_percent": 0.0}, "structure": {"cell": {"a": 6.264, "b": 6.351, "c": 8.261, "alpha": 96.6, "beta": 103.98, "gamma": 102.7}, "sites": [["Rb", "1a", 0, 0, 0], ["Rb", "1b", 0, 0, 0.5], ["Al", "2i", 0.3762, 0.6859, 0.2288], ["As", "2i", 0.1766, 0.472, 0.8139], ["As", "2i", 0.4919, 0.2427, 0.3364], ["O", "2i", 0.0909, 0.677, 0.2712], ["O", "2i", 0.2258, 0.6457, 0.9922], ["O", "2i", 0.2238, 0.6381, 0.66], ["O", "2i", 0.3272, 0.3791, 0.2231], ["O", "2i", 0.3356, 0.2925, 0.8141], ["O", "2i", 0.4221, 0.9896, 0.2283], ["O", "2i", 0.4705, 0.2538, 0.5333]], "relaxed_in": "r²SCAN", "starting_structure": "a measured one from the Crystallography Open Database"}, "ground_state": {"method": "r²SCAN", "program": "dft", "energy_above_hull_meV_per_atom": 0, "magnetic_order": "none"}, "notes_on_the_results": {"notes": ["Every transition is moved up by 1.24 eV, which makes the least direct gap 5.51 eV, as in HSE06. The band gap in HSE06 is 5.44 eV, and without phonons nothing is absorbed between the two.", "The transition across r²SCAN's least direct gap, at Γ, is forbidden or nearly so: its Kane energy 2|p|²/m is under 0.01 eV. The first transition at that point whose mean Kane energy is 1 eV or more lies 0.68 eV higher.", "Direct absorption that is under 1 per μm, but can still matter in a thick piece, begins at the least direct gap of 5.51 eV.", "Some polarisation reaches 1 per μm at 5.90 eV, and at 6.18 eV all of them do, a spread of 0.28 eV. The first polarisation lies at 33° from b and the last at 22° from c, 80° apart.", "Up to 13 eV, the mean ε₂, smoothed, has peaks of 2.0 at 8.3 eV and 2.8 at 11.8 eV.", "The onsets share the error of HSE06's gap. In our tests on crystals other than halides to which it gave 4 to 6 eV, HSE06 missed 14 measured band gaps by 0.4 eV on average, nearly always too narrow, and 28 edges of absorption by as much, either way."]}, "run_times": {"this_property": ["HSE06 single point with band energies (22 atoms, 18 k-points, bands at 6 k-points): 21 s on 16 vCPUs (AMD EPYC).", "r²SCAN single point with independent-particle optics, 2 runs (22 atoms, 60 k-points): 15 s (1 k-point for the optics, 39 empty bands) and 2.8 min (66 empty bands) on 16 vCPUs (AMD EPYC).", "Together these used 54 vCPU-minutes."]}}